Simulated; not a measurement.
{"series": "Guests put into the same voids of amorphous Ru₃₇Ta₃₇N₂₆, in which only the guest changes", "guest": "Sn", "host": "amorphous Ru₃₇Ta₃₇N₂₆", "what": "One extra Sn atom, put in turn into each cell's roomiest void and the roomiest that lies 4.5 Å or more from that, and the lowest way that was found out of the place in which it comes to rest. That can be the site of a host atom, which it has pushed away. These are single hops, often uphill or with neighbours moving too, and not a path across the film.", "method": "Plane-wave PAW DFT in our DFT code, in neutral cells at the host's own lattice, with a Gaussian smearing of 0.1 eV and no vibrational terms. r²SCAN relaxed the atoms to about 0.025 eV/Å, and ran climbing-image elastic bands to 0.06, at the one k-point (¼, ¼, ¼) and without the program's default test that a top has only one unstable direction. Its energies are single points with a search for lower electronic states, on a shifted 2×2×2 mesh, with a smooth cutoff centred on 510 eV, and are extrapolated to no smearing. PBEsol and RPBE have the same structures, scaled to the host's volume in that functional, with no relaxation or search of their own, so a very low barrier can come out negative. They start from r²SCAN's state, or for a foreign guest from V to Ni afresh, with a moment on it.", "search": "The learned potential PET-MAD-S 1.6 let the guest fall, up to six times, to any lower state that it found within 2 Å or behind a barrier under 0.3 eV. It then pulled it in up to 16 directions until it rested in a well 2 Å or more away, and relaxed up to six of those paths. r²SCAN ran up to four of the lowest. From r²SCAN's start, another learned potential then made bands to up to 32 points around the guest, and r²SCAN ran up to three of the lowest. Where r²SCAN met a lower start, both searches proposed again from there, for up to six rounds in all. r²SCAN's lowest band from the last start that moves the guest 1.8 Å or more is given, with any that ends in a well preferred. In 1 of the voids a like guest's result pointed to a much lower path or site, so its path, or its whole structure with this guest in its place, was tried too, with more rounds from any lower start. ", "definitions": "The solution energy is the cell's with the guest, less the host's and that of an atom of the guest's element. Where the host relaxed to a lower state once the guest was taken out, that state is the reference (host_settled_by_eV). The barrier is the path's top over its start, and the top over the element is the sum of those two. Any settling of the glass along the path counts in its top and end. Where the guest's resting place includes the chief moves of a still lower state, which the same cell reached once a guest was taken out in another run, that one is the reference (host_settled_in_another_run_by_eV). An element's reference is its crystal, relaxed in each functional: white (β) Sn. A rate is (kT/h) exp(−barrier/kT), with that prefactor assumed, for a guest that is already at the start. It ignores the hop back, and so is no rate of diffusion. Neighbours lie within 0.45 Å of the sum of the two covalent radii. Charges and volumes are Bader's, and are null where the program warned of unstable basins at or beside the guest, and for Be, whose charges proved erratic. Moments are Hirshfeld's, and in a host that is otherwise no magnet a small one on the cell alone may be an artefact. atoms_near lists those within 3.6 Å of the guest, by their x, y and z from it in Å. band is at the one k-point, and gives each image's distance of the guest from its start in Å, and its energy in eV. Of the other bands, an unfinished one was usually stopped as too high, so its top is no saddle, and one to no well ends under 0.05 eV below its top. band's_warnings are the program's own codes. estimated_change_at_a_relaxed_volume_eV comes from the pressures and the bulk modulus, and isn't included in any value.", "lab_check": "This missed its check. It rests on three loose measurements of Cu's activation energy, with a mark of 25% on average. The last probably includes the energy of solution, and our mean top over the element is 58% under it. We found no value that we could use for amorphous Ta–N, Ta–Si–N, Ti–Si–N, W–N or a carbide. In 32 scored cases in metallic glasses the same barrier was on average 53% off, and too low in all. So these single hops' barriers and rates shouldn't be taken for those of long-range diffusion. No solution energy was checked.", "known_errors": "Sites differ, so in nitrides and carbides a case's mean solution energy has a standard error of about 0.24 eV (34% of its typical size), and its mean barrier one of 0.23 eV (18%). In other hosts those are 0.16 eV (26%) and 0.18 eV (16%). A missed path leaves a barrier too high, and a missed site leaves a solution energy too high and usually its barrier too low. A settling of the glass that no run exposed counts as binding, and leaves a solution energy too low. The later rounds of the search lowered the first round's top by over 0.1 eV in 161 of 791 voids. In 5% of hops the motion across the top is chiefly the host's, so the barrier of the guest's own step may differ. In 15 cases, a search twice as hard from another seed moved 90 solution energies by a mean of 0.24 eV (31% of their mean size): 22 down and 14 up by over 0.1 eV, and at worst by 2.0. It moved 88 barriers by a mean of 0.29 eV (22% of their mean size): 22 down and 24 up by over 0.1 eV, and at worst by 2.5. It moved those 15 cases' mean barriers by a mean of 0.16 eV (12% of their mean size). Going from the one k-point to the mesh moved 1309 barriers of voids and vacancies by a mean of 0.05 eV (5% of their mean size), and a 3×3×3 mesh then moved 16 voids' barriers by a mean of 0.02 eV (1% of their mean size). VASP's r²SCAN, on the same structures, differed from 23 barriers by a mean of 0.005 eV (0.5% of their mean size). The test of a top's order left 13 voids' barriers unchanged, 12 of them in metallic glasses. Three more, in trial cells of nitrides, gave no comparison, as the repeat found a lower start. No larger cell was tried.", "the_host": {"cells": "3 periodic cells with no surface, chosen from four or five for a low energy and no strong Bragg peak, though so small a cell can be partly ordered or demixed. Learned potentials quenched them from the melt (NEP89, under 1 GPa, at about 40 and 100 K/ps), with springs to keep hot anions from pairing. The learned PET-MAD-S 1.6 annealed each briefly and kept whichever of 540 or more local disturbances, swaps of unlike atoms among them, lowered it, and r²SCAN relaxed it to about zero stress. Such a glass can still settle further, and a deposited film can be more porous, less pure or crystalline.", "atoms_in_a_cell": {"N": 28, "Ru": 40, "Ta": 40}, "in_r²SCAN_without_spin": {"density_g_cm3": 13.24, "one_cell's_rough_bulk_modulus_GPa": 230, "states_at_the_Fermi_level_per_eV_and_atom": 0.48, "mean_Bader_charges_e": {"N": -1.59, "Ru": -0.57, "Ta": 1.68}}}, "over_the_voids": {"solution_energy_eV": {"count": 6, "mean": {"r²SCAN": 1.82, "PBEsol": 1.42, "RPBE": 1.78}, "r²SCAN's_range": [0.68, 3.85], "r²SCAN's_standard_error": 0.45, "methods'_agreement_beyond_0.05_eV": {"on_each_member's_sign": {"agree": 6, "disagree": 0}, "on_each_pair's_order": {"agree": 12, "disagree": 2, "too_close_to_tell": 1}}}, "barrier_eV": {"count": 6, "mean": {"r²SCAN": 2.38, "PBEsol": 2.4, "RPBE": 2.19}, "r²SCAN's_range": [1.05, 4.52], "r²SCAN's_standard_error": 0.48, "methods'_agreement_beyond_0.05_eV": {"on_each_member's_sign": {"agree": 6, "disagree": 0}, "on_each_pair's_order": {"agree": 12, "disagree": 1, "too_close_to_tell": 2}}}, "top_over_the_element_eV": {"count": 6, "mean": {"r²SCAN": 4.2, "PBEsol": 3.82, "RPBE": 3.98}, "r²SCAN's_range": [3.4, 5.69], "r²SCAN's_standard_error": 0.37, "methods'_agreement_beyond_0.05_eV": {"on_each_member's_sign": {"agree": 6, "disagree": 0}, "on_each_pair's_order": {"agree": 13, "disagree": 1, "too_close_to_tell": 1}}}}, "voids": [{"cell": 1, "solution_energy_eV": {"r²SCAN": 0.68, "PBEsol": 0.28, "RPBE": 0.61}, "barrier_eV": {"r²SCAN": 2.75, "PBEsol": 2.61, "RPBE": 2.58}, "top_over_the_element_eV": {"r²SCAN": 3.43, "PBEsol": 2.88, "RPBE": 3.18}, "end_over_start_eV": {"r²SCAN": 1.33, "PBEsol": 1.5, "RPBE": 1.34}, "log10_of_the_hop's_rate_per_s": {"100 °C": {"r²SCAN": -24.3, "PBEsol": -22.3, "RPBE": -21.9, "spread": 2.4}, "400 °C": {"r²SCAN": -7.5, "PBEsol": -6.4, "RPBE": -6.2, "spread": 1.3}}, "in_r²SCAN": {"start's_distance_from_the_void_Å": 0.7, "at_the_start": {"neighbours": {"Ru": {"count": 5, "shortest_Å": 2.58, "mean_Å": 2.66}, "Ta": {"count": 5, "shortest_Å": 2.82, "mean_Å": 3.17}}, "charge_e": 0.11, "volume_Å³": 19.2, "moment_μB": 0.0, "atoms_near": "Ru 0.87 1.88 -1.53; Ru -0.53 -1.55 -2.11; Ru -2.60 -0.41 -0.47; Ru 1.22 -0.74 2.29; Ru -1.36 -1.60 1.70; Ta -0.78 1.27 2.39; N 0.29 0.28 -2.86; Ta 0.80 -2.86 0.01; Ta 2.21 -0.42 -2.32; N 1.24 1.35 2.67; N 2.32 -2.06 -1.02; Ta 3.21 -0.81 0.43; Ta -1.72 0.81 -2.95"}, "host_atoms_displaced_over_1_Å_at_the_start": {"N": 5}, "rise_in_the_cell's_pressure_on_insertion_GPa": 4.38, "estimated_change_at_a_relaxed_volume_eV": {"solution_energy": -0.36, "barrier": 0.05}, "at_the_top": {"neighbours": {"N": {"count": 1, "shortest_Å": 2.39, "mean_Å": 2.39}, "Ru": {"count": 3, "shortest_Å": 2.49, "mean_Å": 2.71}, "Ta": {"count": 5, "shortest_Å": 2.82, "mean_Å": 2.86}}, "charge_e": 0.06, "volume_Å³": 18.4, "moment_μB": 0.0, "atoms_near": "N 1.92 0.52 -1.32; Ru -0.92 -2.31 0.10; N -1.91 1.09 1.45; Ru -0.85 -0.49 2.54; Ta 0.51 2.26 -1.61; Ta 1.61 -1.68 -1.60; Ta -2.82 0.01 -0.17; Ta 2.41 1.43 0.56; Ru -1.22 0.13 -2.65; Ta -0.09 2.47 1.63; N -0.92 3.09 -0.21; Ru 1.79 0.56 2.91"}, "moving_most_across_the_top": "the guest", "at_the_end": {"neighbours": {"Ru": {"count": 6, "shortest_Å": 2.58, "mean_Å": 2.78}, "Ta": {"count": 4, "shortest_Å": 2.76, "mean_Å": 3.01}}, "charge_e": 0.24, "volume_Å³": 17.2, "moment_μB": 0.0}, "jump_Å": 4.29, "neighbours_left_behind": 8, "other_atoms_that_moved_over_1_Å": ["N 1.8", "Ta 1.8", "N 1.7", "Ru 1.7", "N 1.3", "N 1.2", "Ta 1.1", "Ta 1.1", "Ta 1.0"], "band": [[0.0, 0.0], [0.1, 1.19], [0.2, 0.71], [0.1, 0.65], [0.1, 1.66], [0.5, 2.14], [1.7, 2.88], [2.8, 3.01], [3.8, 2.44], [4.2, 2.04], [4.3, 1.55]], "other_bands'_tops_eV": ["6.08 (unfinished)"], "moved_with_spin": false, "rise_in_the_cell's_pressure_from_start_to_top_GPa": -0.29}}, {"cell": 1, "doubts": ["Some of these results are doubtful; see the notes after them."], "solution_energy_eV": {"r²SCAN": 3.85, "PBEsol": 3.47, "RPBE": 3.58}, "barrier_eV": {"r²SCAN": 1.05, "PBEsol": 1.0, "RPBE": 0.9}, "top_over_the_element_eV": {"r²SCAN": 4.9, "PBEsol": 4.46, "RPBE": 4.48}, "end_over_start_eV": {"r²SCAN": 0.0, "PBEsol": -0.27, "RPBE": 0.0}, "log10_of_the_hop's_rate_per_s": {"100 °C": {"r²SCAN": -1.3, "PBEsol": -0.6, "RPBE": 0.7, "spread": 2.0}, "400 °C": {"r²SCAN": 5.3, "PBEsol": 5.7, "RPBE": 6.4, "spread": 1.1}}, "host_settled_in_another_run_by_eV": {"r²SCAN": 0.14}, "in_r²SCAN": {"start's_distance_from_the_void_Å": 0.9, "at_the_start": {"neighbours": {"Ru": {"count": 1, "shortest_Å": 2.73, "mean_Å": 2.73}, "Ta": {"count": 9, "shortest_Å": 2.77, "mean_Å": 3.05}}, "charge_e": -0.52, "volume_Å³": 21.9, "moment_μB": 0.0, "atoms_near": "Ru 1.52 2.02 1.04; Ta 0.85 -0.24 -2.62; Ta 2.39 -0.56 1.34; Ta -1.09 1.52 2.08; N -2.76 0.84 0.90; N -0.70 -0.59 2.88; Ta -2.34 -1.03 1.64; Ta -2.83 0.37 -1.05; N 0.28 1.65 -2.54; Ta -0.72 2.77 -1.14; Ta -1.60 -2.57 -0.89; N 0.27 -2.26 -2.23; N -1.29 -2.77 1.12; Ta 0.32 -2.37 2.39; N 1.82 -2.65 1.07; Ta 1.86 -2.72 -0.99; N -2.12 -1.08 -2.51; Ru 2.08 2.20 -1.95"}, "host_atoms_displaced_over_1_Å_at_the_start": {"N": 2, "Ru": 2, "Ta": 1}, "rise_in_the_cell's_pressure_on_insertion_GPa": 4.78, "estimated_change_at_a_relaxed_volume_eV": {"solution_energy": -0.39, "barrier": -0.08}, "at_the_top": {"neighbours": {"Ru": {"count": 3, "shortest_Å": 2.53, "mean_Å": 2.67}, "Ta": {"count": 5, "shortest_Å": 2.67, "mean_Å": 2.89}}, "charge_e": -0.18, "volume_Å³": 20.9, "moment_μB": 0.0, "atoms_near": "Ru 0.78 1.53 1.86; Ta -0.90 -1.18 -2.22; Ru 0.81 1.67 -2.01; N -0.95 0.86 -2.43; Ru 2.03 -1.15 -1.48; Ta 1.33 -1.27 2.08; Ta -1.90 0.79 2.05; Ta 2.93 0.63 0.41; Ta -1.88 2.15 -1.11; N -0.91 -2.98 -1.02; N -1.51 -1.18 2.79; Ta 0.94 -3.36 -0.69"}, "moving_most_across_the_top": "Ta, 5.4 Å from the guest", "at_the_end": {"neighbours": {"Ru": {"count": 4, "shortest_Å": 2.44, "mean_Å": 2.61}, "Ta": {"count": 5, "shortest_Å": 2.73, "mean_Å": 2.91}}, "charge_e": -0.11, "volume_Å³": 18.2, "moment_μB": 0.0}, "jump_Å": 2.53, "neighbours_left_behind": 6, "other_atoms_that_moved_over_1_Å": ["Ta 1.2", "N 1.2", "Ta 1.2", "Ta 1.1", "Ru 1.0"], "band": [[0.0, 0.0], [0.2, 0.01], [1.0, 0.42], [1.2, 0.73], [1.3, 1.14], [1.4, 0.73], [1.4, 0.52], [1.5, 0.93], [1.7, 0.84], [2.0, 0.43], [2.5, 0.2]], "band's_warnings": ["neb_end_point"], "other_bands'_tops_eV": ["2.09 (unfinished)", "2.10 (unfinished)", "4.36 (unfinished)", "4.44 (unfinished)"], "moved_with_spin": false, "rise_in_the_cell's_pressure_from_start_to_top_GPa": 0.43}, "notes_on_the_results": {"doubts": ["The motion across the top is chiefly that of other atoms, so the barrier of the hopping atom's own step may differ."]}}, {"cell": 2, "solution_energy_eV": {"r²SCAN": 1.4, "PBEsol": 0.83, "RPBE": 1.38}, "barrier_eV": {"r²SCAN": 2.0, "PBEsol": 1.99, "RPBE": 1.73}, "top_over_the_element_eV": {"r²SCAN": 3.4, "PBEsol": 2.81, "RPBE": 3.11}, "end_over_start_eV": {"r²SCAN": 1.41, "PBEsol": 1.36, "RPBE": 1.17}, "log10_of_the_hop's_rate_per_s": {"100 °C": {"r²SCAN": -14.1, "PBEsol": -13.9, "RPBE": -10.4, "spread": 3.7}, "400 °C": {"r²SCAN": -1.8, "PBEsol": -1.7, "RPBE": 0.2, "spread": 2.0}}, "in_r²SCAN": {"start's_distance_from_the_void_Å": 1.3, "at_the_start": {"neighbours": {"N": {"count": 2, "shortest_Å": 2.23, "mean_Å": 2.25}, "Ru": {"count": 2, "shortest_Å": 2.76, "mean_Å": 3.02}, "Ta": {"count": 6, "shortest_Å": 2.85, "mean_Å": 3.04}}, "charge_e": 0.53, "volume_Å³": 20.2, "moment_μB": 0.0, "atoms_near": "N 0.99 -1.64 1.14; N -1.35 -0.45 1.77; Ru 0.95 2.38 1.03; Ta 1.70 1.63 -1.61; Ta 0.76 -0.23 2.76; Ta -1.09 2.64 -0.62; N 1.25 -0.21 -2.67; Ta -1.03 -2.50 1.53; Ta -3.09 0.18 0.76; N -0.16 2.16 -2.40; Ru 3.16 0.71 0.46; Ta -0.78 0.30 -3.21; N -1.04 -1.70 -2.78; N -0.65 -3.43 -0.23; N -3.36 -0.63 -1.06"}, "host_atoms_displaced_over_1_Å_at_the_start": {}, "rise_in_the_cell's_pressure_on_insertion_GPa": 1.42, "estimated_change_at_a_relaxed_volume_eV": {"solution_energy": -0.04, "barrier": -0.16}, "at_the_top": {"neighbours": {"N": {"count": 1, "shortest_Å": 2.31, "mean_Å": 2.31}, "Ru": {"count": 3, "shortest_Å": 2.58, "mean_Å": 2.71}, "Ta": {"count": 3, "shortest_Å": 2.68, "mean_Å": 2.73}}, "charge_e": 0.17, "volume_Å³": 21.3, "moment_μB": 0.0, "atoms_near": "N -0.49 -2.14 0.72; Ru -0.41 2.48 0.60; Ru 2.12 1.44 -0.51; Ta -0.99 -0.55 2.43; Ta 0.07 1.50 -2.31; Ta 1.69 -2.16 -0.28; Ru 1.66 -0.57 2.34; N -2.81 -0.57 1.25; N 2.44 -1.09 -1.89; N -0.19 -0.33 -3.31"}, "moving_most_across_the_top": "Ru, 2.6 Å from the guest", "at_the_end": {"neighbours": {"Ru": {"count": 3, "shortest_Å": 2.6, "mean_Å": 2.65}, "Ta": {"count": 4, "shortest_Å": 2.67, "mean_Å": 2.78}}, "charge_e": -0.07, "volume_Å³": 21.1, "moment_μB": 0.0}, "jump_Å": 2.33, "neighbours_left_behind": 6, "other_atoms_that_moved_over_1_Å": ["Ru 1.8"], "band": [[0.0, 0.0], [0.1, 0.12], [0.2, 0.29], [0.5, 0.58], [0.9, 1.14], [1.2, 1.71], [1.5, 2.04], [1.9, 1.79], [2.2, 1.47], [2.3, 1.44]], "other_bands'_tops_eV": ["2.33 (unfinished)", "2.33 (unfinished)", "3.14 (unfinished)"], "moved_with_spin": false, "rise_in_the_cell's_pressure_from_start_to_top_GPa": 1.7}}, {"cell": 2, "solution_energy_eV": {"r²SCAN": 2.05, "PBEsol": 1.23, "RPBE": 1.88}, "barrier_eV": {"r²SCAN": 1.99, "PBEsol": 2.16, "RPBE": 1.8}, "top_over_the_element_eV": {"r²SCAN": 4.05, "PBEsol": 3.39, "RPBE": 3.69}, "end_over_start_eV": {"r²SCAN": 1.76, "PBEsol": 2.03, "RPBE": 1.53}, "log10_of_the_hop's_rate_per_s": {"100 °C": {"r²SCAN": -14.0, "PBEsol": -16.3, "RPBE": -11.5, "spread": 4.8}, "400 °C": {"r²SCAN": -1.8, "PBEsol": -3.0, "RPBE": -0.4, "spread": 2.6}}, "in_r²SCAN": {"start's_distance_from_the_void_Å": 2.4, "at_the_start": {"neighbours": {"Ru": {"count": 2, "shortest_Å": 2.63, "mean_Å": 2.77}, "Ta": {"count": 8, "shortest_Å": 2.94, "mean_Å": 3.18}}, "charge_e": -0.09, "volume_Å³": 22.1, "moment_μB": 0.0, "atoms_near": "Ru 1.64 0.06 2.05; N -2.38 0.28 1.09; Ru -2.24 -1.76 0.60; Ta 2.15 -1.97 0.40; Ta 2.52 1.26 -0.87; N -0.84 -1.50 -2.43; Ta -2.80 0.62 -0.89; N 1.04 2.73 -0.88; Ta 1.25 -1.11 -2.65; Ta -0.50 -3.00 -1.08; Ta -1.58 -0.21 2.89; N -1.59 1.66 -2.38; Ta -0.96 3.08 -1.03; N 3.01 -0.75 -1.37; N -1.18 -2.25 2.35; Ta -2.19 2.28 1.58"}, "host_atoms_displaced_over_1_Å_at_the_start": {"N": 3, "Ru": 4, "Ta": 2}, "rise_in_the_cell's_pressure_on_insertion_GPa": 2.82, "estimated_change_at_a_relaxed_volume_eV": {"solution_energy": -0.16, "barrier": -0.2}, "at_the_top": {"neighbours": {"N": {"count": 1, "shortest_Å": 2.5, "mean_Å": 2.5}, "Ru": {"count": 3, "shortest_Å": 2.55, "mean_Å": 2.78}, "Ta": {"count": 5, "shortest_Å": 2.9, "mean_Å": 3.1}}, "charge_e": 0.31, "volume_Å³": 21.1, "moment_μB": 0.0, "atoms_near": "N 0.65 1.16 -2.12; Ru 1.68 -1.67 0.93; Ru 0.81 1.94 1.70; N -1.64 -0.09 2.30; Ta -2.82 0.53 0.41; Ta 2.13 -0.34 -2.13; N -2.66 -1.48 -0.23; Ta 1.31 2.65 -0.78; Ta -1.42 1.50 -2.28; Ru -1.23 2.81 0.32; Ru -0.05 -1.40 3.03; Ru 3.27 0.65 0.41; Ta -2.21 -2.03 1.70; Ru 2.01 0.15 2.93"}, "moving_most_across_the_top": "Ru, 2.7 Å from the guest", "at_the_end": {"neighbours": {"N": {"count": 1, "shortest_Å": 2.5, "mean_Å": 2.5}, "Ru": {"count": 5, "shortest_Å": 2.56, "mean_Å": 2.81}, "Ta": {"count": 6, "shortest_Å": 2.93, "mean_Å": 3.16}}, "charge_e": 0.43, "volume_Å³": 19.1, "moment_μB": 0.0}, "jump_Å": 2.64, "neighbours_left_behind": 5, "other_atoms_that_moved_over_1_Å": ["Ru 1.8", "N 1.2", "Ru 1.0"], "band": [[0.0, 0.0], [0.1, 0.16], [0.4, 0.22], [0.4, 0.3], [0.4, 0.19], [0.9, 0.59], [1.6, 1.61], [2.1, 1.89], [2.5, 1.59], [2.5, 1.55], [2.6, 1.57]], "band's_warnings": ["neb_end_point"], "other_bands'_tops_eV": ["2.26 (unfinished)", "4.98 (unfinished)"], "moved_with_spin": false, "rise_in_the_cell's_pressure_from_start_to_top_GPa": 1.4}}, {"cell": 3, "took_the_site_of_a_host_atom": "Ru", "solution_energy_eV": {"r²SCAN": 1.17, "PBEsol": 1.23, "RPBE": 1.54}, "barrier_eV": {"r²SCAN": 4.52, "PBEsol": 4.63, "RPBE": 4.25}, "top_over_the_element_eV": {"r²SCAN": 5.69, "PBEsol": 5.86, "RPBE": 5.78}, "end_over_start_eV": {"r²SCAN": 4.15, "PBEsol": 4.3, "RPBE": 3.92}, "log10_of_the_hop's_rate_per_s": {"100 °C": {"r²SCAN": -48.1, "PBEsol": -49.6, "RPBE": -44.4, "spread": 5.2}, "400 °C": {"r²SCAN": -20.7, "PBEsol": -21.5, "RPBE": -18.6, "spread": 2.9}}, "in_r²SCAN": {"start's_distance_from_the_void_Å": 3.3, "at_the_start": {"neighbours": {"Ru": {"count": 5, "shortest_Å": 2.7, "mean_Å": 3.04}, "Ta": {"count": 7, "shortest_Å": 2.92, "mean_Å": 3.14}}, "charge_e": 0.01, "volume_Å³": 20.8, "moment_μB": 0.0, "atoms_near": "Ru 1.70 -2.04 -0.52; Ru -2.19 -1.76 -0.54; Ta -1.23 2.14 1.56; Ru 1.47 2.62 0.47; Ta 3.00 0.23 0.68; Ta -2.05 1.33 -1.90; Ta -0.59 -1.54 -2.65; Ta -2.12 -1.21 1.98; N -0.39 -1.99 2.48; N 2.95 -0.51 -1.23; Ta 2.15 1.63 -1.86; Ru 0.26 0.73 -3.19; Ru -3.15 0.83 0.49; Ta 1.41 1.29 2.72; Ru -0.09 3.03 -1.60; N -2.54 -0.78 -2.41"}, "host_atoms_displaced_over_1_Å_at_the_start": {"N": 1, "Ru": 1}, "rise_in_the_cell's_pressure_on_insertion_GPa": 2.92, "estimated_change_at_a_relaxed_volume_eV": {"solution_energy": -0.16, "barrier": -0.61}, "at_the_top": {"neighbours": {"Ru": {"count": 6, "shortest_Å": 2.43, "mean_Å": 2.78}, "Ta": {"count": 3, "shortest_Å": 2.73, "mean_Å": 3.02}}, "charge_e": 0.42, "volume_Å³": 18.7, "moment_μB": 0.0, "atoms_near": "Ru -1.25 -0.17 -2.08; Ru -0.13 1.63 1.88; N 1.73 -1.95 0.06; Ta 1.52 -0.97 2.05; Ru -1.77 2.07 -0.32; Ru 0.86 -2.08 -1.78; Ru 2.44 1.42 0.71; Ta 3.00 -0.59 -0.63; Ta 1.21 0.56 -2.92; Ru 0.18 -3.16 0.61; Ru -0.29 2.40 -2.53; Ta -1.88 -2.66 -1.39"}, "moving_most_across_the_top": "the guest", "at_the_end": {"neighbours": {"Ru": {"count": 6, "shortest_Å": 2.49, "mean_Å": 2.69}, "Ta": {"count": 4, "shortest_Å": 2.84, "mean_Å": 2.92}}, "charge_e": 0.28, "volume_Å³": 17.1, "moment_μB": 0.0}, "jump_Å": 3.18, "neighbours_left_behind": 8, "other_atoms_that_moved_over_1_Å": ["Ta 2.6", "Ru 1.7"], "band": [[0.0, 0.0], [0.1, 0.02], [0.1, 0.78], [0.2, 1.42], [0.1, 1.32], [0.1, 1.91], [0.1, 2.15], [0.3, 2.53], [1.3, 3.47], [2.3, 4.4], [3.2, 4.06]], "other_bands'_tops_eV": ["7.11 (unfinished)"], "moved_with_spin": false, "rise_in_the_cell's_pressure_from_start_to_top_GPa": 3.38}}, {"cell": 3, "solution_energy_eV": {"r²SCAN": 1.75, "PBEsol": 1.5, "RPBE": 1.72}, "barrier_eV": {"r²SCAN": 1.98, "PBEsol": 2.01, "RPBE": 1.9}, "top_over_the_element_eV": {"r²SCAN": 3.73, "PBEsol": 3.52, "RPBE": 3.62}, "end_over_start_eV": {"r²SCAN": 0.44, "PBEsol": 0.48, "RPBE": 0.52}, "log10_of_the_hop's_rate_per_s": {"100 °C": {"r²SCAN": -13.9, "PBEsol": -14.3, "RPBE": -12.8, "spread": 1.5}, "400 °C": {"r²SCAN": -1.7, "PBEsol": -1.9, "RPBE": -1.1, "spread": 0.8}}, "in_r²SCAN": {"start's_distance_from_the_void_Å": 1.9, "at_the_start": {"neighbours": {"Ru": {"count": 5, "shortest_Å": 2.51, "mean_Å": 2.89}, "Ta": {"count": 6, "shortest_Å": 2.64, "mean_Å": 2.99}}, "charge_e": -0.16, "volume_Å³": 19.0, "moment_μB": 0.0, "atoms_near": "Ru -1.19 -2.09 -0.71; Ta 0.53 1.19 2.30; Ta 1.43 -0.09 -2.30; Ta -1.77 2.14 0.79; Ru -1.76 -1.31 1.89; Ru 2.75 0.61 0.76; N -1.53 0.69 2.41; Ru -0.55 1.99 -2.15; Ta 1.67 -2.45 -0.31; N 1.48 1.94 -1.84; Ru 1.35 -1.57 2.33; Ta -1.72 -0.23 -2.79; Ta 1.18 3.24 -0.29"}, "host_atoms_displaced_over_1_Å_at_the_start": {"N": 1, "Ta": 1}, "rise_in_the_cell's_pressure_on_insertion_GPa": 3.71, "estimated_change_at_a_relaxed_volume_eV": {"solution_energy": -0.26, "barrier": -0.12}, "at_the_top": {"neighbours": {"Ru": {"count": 2, "shortest_Å": 2.58, "mean_Å": 2.78}, "Ta": {"count": 6, "shortest_Å": 2.76, "mean_Å": 2.9}}, "charge_e": -0.43, "volume_Å³": 21.5, "moment_μB": 0.0, "atoms_near": "Ru -1.20 -1.59 1.65; Ta 2.10 0.42 -1.74; Ta -1.18 0.31 -2.53; Ta 1.24 1.04 2.31; Ta -2.83 -0.58 -0.19; Ru 0.10 2.44 -1.69; Ta 2.34 -1.91 0.26; Ta -1.06 2.65 1.11; N -0.68 1.61 2.83; N -2.89 1.46 0.79; Ru 0.83 -1.66 -2.84; N 2.14 2.46 -1.38"}, "moving_most_across_the_top": "Ru, 2.6 Å from the guest", "at_the_end": {"neighbours": {"Ru": {"count": 4, "shortest_Å": 2.64, "mean_Å": 2.76}, "Ta": {"count": 7, "shortest_Å": 2.81, "mean_Å": 2.94}}, "charge_e": -0.54, "volume_Å³": 20.4, "moment_μB": 0.0}, "jump_Å": 1.98, "neighbours_left_behind": 6, "other_atoms_that_moved_over_1_Å": ["Ru 2.6", "Ru 2.0", "Ta 1.5"], "band": [[0.0, 0.0], [0.1, 0.13], [0.3, 0.61], [0.5, 1.16], [0.6, 1.46], [0.7, 1.63], [0.9, 1.9], [1.2, 1.57], [1.7, 1.27], [1.9, 0.67], [2.0, 0.42]], "other_bands'_tops_eV": ["2.14 (unfinished)", "2.28 (unfinished)", "2.46 (unfinished)", "3.08 (unfinished)", "3.27 (unfinished)"], "moved_with_spin": false, "rise_in_the_cell's_pressure_from_start_to_top_GPa": 0.77}}], "run_times": ["a search for paths on the learned potential PET-MAD-S 1.6 (109 atoms): 2,981 s on 16 vCPUs (Intel Xeon).", "r²SCAN relaxations and elastic bands in our DFT code, for a guest in a void, 19 runs (109 atoms): 33 to 119 s each on one H100.", "searches for saddles and their ends with a learned potential, and not DFT, 8 runs (109 atoms): 16 to 156 s each on one shared H100.", "searches for lower electronic states, and single points in r²SCAN, PBEsol and RPBE, in our DFT code, 7 runs (108 to 109 atoms): 48 to 172 s each on one H100.", "a search for paths on the learned potential PET-MAD-S 1.6, 4 runs (109 atoms): 1,287 to 2,952 s each on 4 vCPUs (AMD EPYC, Intel Xeon).", "r²SCAN relaxation of an element's crystal in our DFT code (2 atoms): 33 s on 8 vCPUs (AMD EPYC).", "PBEsol relaxation of an element's crystal in our DFT code (2 atoms): 26 s on 8 vCPUs (AMD EPYC).", "RPBE relaxation of an element's crystal in our DFT code (2 atoms): 28 s on 8 vCPUs (AMD EPYC).", "searches for lower electronic states, and single points in r²SCAN, PBEsol and RPBE, in our DFT code, 2 runs (108 atoms): 45 to 55 s each on one H200."]}